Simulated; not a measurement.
{"formula": "SrScGe", "space_group": "P4/nmm", "property": "Bader charges", "method": {"name": "r²SCAN, with Bader's analysis of the density", "program": "our DFT code", "known_error": "In our tests on over 100 crystals, our DFT code's and VASP's mean charges of an element differed by 0.01 e in the median, and by about 0.3 e at most, in perchlorates, where our DFT code's match a calculation with all the electrons."}, "notes": ["A Bader charge is not an oxidation state: in a salt it's usually smaller, and in an alloy it also counts how the atoms share the space.", "Our own script averages the atoms' charges, and gives any maximum of the density on a bond between two like atoms of a non-metal or metalloid to those atoms.", "Electrons between the atoms, as in an electride, count as an atom's unless the density has a maximum there.", "The remaining notes are on the crystal's structure and ground state.", "r²SCAN can give a metal moments that are too large, or that the real one lacks, and can choose the wrong order."], "caution": "The crystal's structure or ground state is in some doubt; see the notes after the results.", "values": {"mean_charges_e": {"Sr": 1.29, "Sc": 1.27, "Ge": -2.56}, "mean_basin_volumes_Å3": {"Sr": 22.7, "Sc": 14.6, "Ge": 45.2}}, "structure": {"origin_choice": 2, "cell": {"a": 4.543, "c": 7.994}, "sites": [["Sr", "2c", 0.25, 0.25, 0.3512], ["Sc", "2a", 0.75, 0.25, 0], ["Ge", "2c", 0.25, 0.25, 0.7811]], "relaxed_in": "r²SCAN", "starting_structure": "a calculated one from the Alexandria database"}, "ground_state": {"method": "r²SCAN", "program": "our DFT code", "energy_above_hull_meV_per_atom": 36, "magnetic_order": "ferromagnetic", "kind_of_order_is_decided_in_this_method": false}, "notes_on_the_results": {"notes": ["The remaining notes are on the crystal's structure and ground state.", "The magnetic order is undecided, since the lowest states are too close to rank with confidence."]}, "run_times": {"this_property": ["Our DFT code, r²SCAN single point with Bader charges (6 atoms, 512 k-points, spin-polarised): 48 s on 4 vCPUs (AMD EPYC)."]}}